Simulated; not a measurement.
{"formula": "MgZn2MnS4", "space_group": "I-42m", "property": "piezoelectric response", "method": {"name": "r²SCAN, from the Berry phases and stresses of strained cells, the Born charges and the vibrations at Γ, at 0 K, with those charges from Berry phases, and with the electronic permittivity in HSE06, in its magnetic order and averaged over that order's domains", "program": "dft", "known_error": "In our tests of r²SCAN on three crystals like wurtzite, d₃₃ was 2 to 20% from the measured one, and a soft crystal's coefficients, or those whose electrons' and atoms' parts largely cancel, can be much further off; none of those tests was on a magnet."}, "notes": ["The coefficients are the independent ones of one structural domain, in Voigt's notation, with x along a and y in the plane of a and b. e is for a held strain, and d for a free crystal. Both change sign in the inverted crystal.", "The remaining notes are on the crystal's structure and ground state.", "r²SCAN can choose the wrong magnetic order, or give one to a crystal that really has none."], "caution": "Some of these results are doubtful; see the notes after them.", "structure": {"cell": {"a": 5.488, "c": 11.092}, "sites": [["Mg", "2a", 0, 0, 0], ["Zn", "4d", 0, 0.5, 0.25], ["Mn", "2b", 0, 0, 0.5], ["S", "8i", 0.2477, 0.2477, 0.3694]], "relaxed_in": "r²SCAN", "starting_structure": "a calculated one from the Alexandria database"}, "values": {"largest_longitudinal_e_C_per_m2": 0.22, "largest_longitudinal_d_pC_per_N": 3.1, "largest_shear_d_pC_per_N": 6.0, "size_of_hydrostatic_d_pC_per_N": 0.0, "largest_longitudinal_g_mV_m_per_N": 44.8, "largest_thickness_coupling_k2_percent": 0.6, "largest_shear_thickness_coupling_k2_percent": 1.8, "largest_clamped_film_e31f_C_per_m2": 0.21, "largest_harvesting_figure_GPa": 0.68, "e_C_per_m2": {"e14": -0.21, "e36": -0.15}, "d_pC_per_N": {"d14": -6.0, "d36": -3.9}, "elastic_constants_GPa": {"C11": 87.9, "C12": 58.8, "C13": 58.9, "C33": 93.4, "C44": 34.8, "C66": 38.3}}, "ground_state": {"method": "r²SCAN", "program": "dft", "energy_above_hull_meV_per_atom": 30, "magnetic_order": "antiferromagnetic"}, "notes_on_the_results": {"notes": ["Those differ slightly, which adds to the error of any difference between the runs, and can by itself fail a check.", "Perturbation theory here doesn't take r²SCAN with spin, so the electronic permittivity, on which k² and g rest in part, is HSE06's. The field's k-mesh was a little too coarse. So HSE06's response is corrected by half of the change that PBEsol+U shows from that mesh to a converged one, since HSE06's electronic permittivity changed by about that share in our tests. Uncorrected, the mean electronic permittivity is 4.67. In our tests HSE06's electronic permittivity was 5% below the measured one in MnO, and 7 to 25% below PBEsol+U's in four oxides.", "The longitudinal e is largest in size along (x, y, z) = (0.58, 0.58, 0.58), at −0.22 C/m². Of that, +0.69 comes from the electrons with the atoms held, and −0.91 from the atoms' shifts.", "A plate's most nearly longitudinal thickness vibration has a coupling k² of up to 0.6%, with the plate's normal along (x, y, z) = (0.58, 0.58, 0.58). Along it, the static permittivity with the cell held is 7.6, and the stiffness against stretching is 117 GPa. A shear thickness vibration's k² is up to 1.8%, with the normal along the lattice's [110]. Its motion is along (x, y, z) = (0.00, 0.00, 1.00), with an e of 0.21 C/m² in size and a stiffness at zero field of 34.8 GPa. The static permittivity along that normal is 7.7.", "In a film that its substrate holds in the plane, the transverse coefficient e₃₁,f, which is the charge on its faces for a stretch in the plane, is up to 0.21 C/m² in size, with the film's normal along (x, y, z) = (0.58, 0.58, 0.58). With that normal, e₃₁,f is +0.21 C/m² for a stretch along (x, y, z) = (−0.41, −0.41, 0.81), against +0.17 for one across that. Of the +0.21, −0.62 comes from the electrons with the atoms held, and +0.83 from the atoms' shifts, to which the vibration at 271 cm⁻¹ (73% S and 23% Zn, by kinetic energy) gives +0.56. The harvesting figure e₃₁,f²/ε is up to 0.68 GPa, with the normal along (x, y, z) = (0.58, 0.58, 0.58), where the film's relative permittivity is 7.7.", "In size, the largest longitudinal d is 3.1 pC/N, along (x, y, z) = (0.58, 0.58, 0.58). The largest voltage coefficient g of a plate with electrodes on its faces, which is d over the free crystal's permittivity, both along its normal, is 44.8 mV m/N, along (x, y, z) = (0.58, 0.58, 0.58). The largest shear coefficient of any cut is 6.0 pC/N in size, with the field along a, and the shear in the plane normal to the field. The crystal isn't polar, so an equal pressure on all sides gives no polarisation.", "The electrons' and the atoms' parts largely cancel, so e and the figures that follow from it are rough.", "For comparison, the crystal was relaxed again and calculated wholly in PBEsol, with a U of 3.9 eV on Mn. Its volume there is 0.6% smaller. Its gap on the k-mesh is then 2.26 eV. That gives a largest longitudinal e of 0.24 C/m² and d of 3.7 pC/N. That relaxation, and any run in PBEsol with phonons or Berry phases, count in this record's times, but not in its values.", "The remaining notes are on the crystal's structure and ground state.", "Without a U, the gap in r²SCAN of a compound with moments on an open d shell can be several times too narrow."]}, "run_times": {"this_property": ["r²SCAN finite-difference Γ-point phonons with their ground state (16 atoms, 64 k-points, spin-polarised): 9.2 min on 16 vCPUs (Intel Xeon).", "r²SCAN single point with Berry-phase polarisation, 34 runs (16 atoms, spin-polarised): from 8 s (5×5×5 k-mesh) to 1.7 min (6×6×6 k-mesh) on 16 vCPUs, summing to 27 min.", "HSE06 single point (16 atoms, 25 k-points, spin-polarised): 18 s on 16 vCPUs (AMD EPYC).", "HSE06 DFPT permittivity and Born charges with their ground state (16 atoms, 25 k-points, spin-polarised): 21 min on 32 vCPUs (Intel Xeon).", "PBEsol+U single point (16 atoms, 30 k-points, spin-polarised): 25 s on 4 vCPUs (Intel Xeon).", "PBEsol+U single point, 2 runs (16 atoms, 120 k-points, spin-polarised): 14 to 21 s each on 16 vCPUs (Intel Xeon).", "PBEsol+U single point with band energies, 7 runs (16 atoms, 120 k-points, spin-polarised): from 13 s (bands at 16 k-points) to 49 s (bands at 77 k-points) on 16 vCPUs (Intel Xeon), summing to 2.9 min.", "PBEsol+U DFPT permittivity and Born charges with their ground state (16 atoms, 25 k-points, spin-polarised): 2.9 min on 16 vCPUs (Intel Xeon).", "PBEsol+U DFPT permittivity and Born charges with their ground state (16 atoms, 64 k-points, further k-points of its own for the field's response, spin-polarised): 66 s on 16 vCPUs (AMD EPYC).", "PBEsol+U relaxation (16 atoms, 30 k-points, spin-polarised, 5 steps): 13 s on 16 vCPUs (AMD EPYC).", "PBEsol+U DFPT Γ-point phonons, permittivity and Born charges with their ground state (16 atoms, 64 k-points, further k-points of its own for the field's response, spin-polarised): 2.3 min on 16 vCPUs (Intel Xeon).", "PBEsol+U single point with Berry-phase polarisation, 9 runs (16 atoms, 5×5×5 k-mesh, spin-polarised): 6 to 38 s each on 16 vCPUs, summing to 2.4 min.", "Together these used 24 vCPU-hours."]}}